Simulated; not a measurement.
{"formula": "CaYMgIn", "space_group": "F-43m", "property": "band gap", "method": {"name": "HSE06, without phonons or spin–orbit coupling", "program": "dft", "known_error": "In our tests HSE06 closed several narrow gaps, of up to 0.3 eV, and an optical one of 0.75 eV. A zero can also be false where the real crystal has a lower symmetry."}, "structure": {"cell": {"a": 7.615}, "sites": [["Ca", "4a", 0, 0, 0], ["Y", "4b", 0.5, 0.5, 0.5], ["Mg", "4c", 0.25, 0.25, 0.25], ["In", "4d", 0.75, 0.75, 0.75]], "relaxed_in": "r²SCAN", "starting_structure": "a calculated one from the Alexandria database"}, "values": {"band_gap_eV": 0.0, "band_gap_with_spin_orbit_eV": null}, "ground_state": {"method": "r²SCAN", "program": "dft", "energy_above_hull_meV_per_atom": 37, "band_gap_eV": 0.0, "magnetic_order": "none"}, "notes_on_the_results": {"notes": ["HSE06 with spin–orbit coupling wasn't run, since so plain a metal would have no gap with it either."]}, "run_times": {"this_property": ["HSE06 single point with band energies (4 atoms, 5×5×5 k-mesh, bands at 10 k-points): 11 s on 16 vCPUs (AMD EPYC)."]}}